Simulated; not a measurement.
{"formula": "C12H14N2OS", "space_group": "P-1", "property": "relaxed structure and formation energy", "method": {"name": "r²SCAN+rVV10", "program": "dft", "known_error": "On molecular and organic crystals with hydrogen in our tests, none with a Hubbard U, it put 14 formation energies 0.1 eV per atom below their measured enthalpies, and made volumes 5% too small, on average. Its competing phases and elements may have used any of our builds. Put on one zero, their energies agreed within 0.13 meV per atom in nine of ten, but about one magnetic run in fifty ended in another state."}, "notes": ["The hull is built from a list of measured and predicted phases of these elements, in the same method. Most of those were relaxed by a learned potential and then loosely by DFT, which in a few left the potential's cell as it was.", "The formation energy leaves out zero-point energy, which matters with so much hydrogen, and in our tests those of compounds rich in N–H bonds lay 0.06 to 0.19 eV per atom below their measured enthalpies.", "The cohesive energy is relative to free atoms, and not to free molecules.", "An organic compound can lie far above the hull and still keep, since its bonds change only over high barriers.", "The groups are judged by their atoms' distances, and leave out bonds to metals.", "A label such as C1 counts that element's sites, in the structure's order.", "The formation energy is relative to graphite, H₂ molecules, O₂ molecules, N₂ molecules and orthorhombic S₈.", "Our list of phases has no other structure of this formula, so none was compared.", "In a crystal of molecules, the gap in r²SCAN+rVV10 was typically 35 to 45% narrower than by G₀W₀ in our tests."], "values": {"formation_energy_eV_per_atom": -0.131, "energy_above_hull_meV_per_atom": 157, "cohesive_energy_eV_per_atom": 4.82, "band_gap_eV": 3.31, "gap_is_direct": false, "least_direct_gap_eV": 3.36, "density_g_per_cm3": 1.41, "volume_Å3_per_atom": 9.2, "magnetic_order": "none", "covalent_groups_of_non_metals_per_formula_unit": {"C12H14N2OS": 1}, "dimensions_of_bonding": 0, "is_polar": false, "nearest_neighbours_Å": {"H–N": 1.03, "C–H": 1.09, "C–O": 1.23, "C–N": 1.28, "C–C": 1.39, "C–S": 1.76}, "neighbours": {"C1": "2 H at 1.09 and 1.10 Å (107° apart) and 2 C at 1.50 and 1.51 Å (C–C–C 111°)", "C2": "2 H at 1.09 Å (107° apart), 1 C at 1.51 Å and 1 S at 1.81 Å (C–C–S 112°)", "C3": "1 O at 1.23 Å, 1 N at 1.36 Å and 1 C at 1.50 Å", "C4 and C5": "3 H at 1.09 Å and 1 C at 1.50 Å", "C6, C10 and C12": "1 H at 1.09 Å and 2 C at 1.39 to 1.40 Å (C–C–C 121 to 123°)", "C7": "2 N at 1.28 and 1.39 Å (118° apart) and 1 S at 1.76 Å", "C8 and C9": "3 C at 1.39 to 1.50 Å", "C11": "2 C at 1.40 and 1.41 Å and 1 N at 1.41 Å", "H1, H2, H3, H4, H5, H6, H7, H8, H9, H10, H11, H12 and H14": "1 C at 1.09 to 1.10 Å", "H13": "1 N at 1.03 Å, facing 1 O at 1.77 Å (N–H···O 174°)", "O": "1 C at 1.23 Å", "N1": "1 H at 1.03 Å and 2 C at 1.36 and 1.39 Å (C–N–C 128°)", "N2": "2 C at 1.28 and 1.41 Å (119° apart)", "S": "2 C at 1.76 and 1.81 Å (101° apart)"}, "lowest_mixture_of_other_formulas": [{"formula": "(NH4)2S", "space_group": "Fm-3m", "share_of_atoms": 0.367, "formation_energy_eV_per_atom": -0.377, "structure_is_from": "OQMD"}, {"formula": "C", "share_of_atoms": 0.367}, {"formula": "CH4", "space_group": "I-43m", "share_of_atoms": 0.167, "formation_energy_eV_per_atom": -0.258, "structure_is_from": "the Materials Project"}, {"formula": "H2O", "space_group": "R-3", "share_of_atoms": 0.1, "formation_energy_eV_per_atom": -1.067, "structure_is_from": "the Materials Project"}], "energy_above_that_mixture_meV_per_atom": 157}, "structure": {"cell": {"a": 7.263, "b": 8.921, "c": 9.35, "alpha": 111.36, "beta": 88.86, "gamma": 101.46}, "sites": [["C", "2i", 0.0343, 0.322, 0.0498], ["C", "2i", 0.068, 0.7964, 0.1007], ["C", "2i", 0.2309, 0.3958, 0.026], ["C", "2i", 0.2351, 0.3475, 0.5112], ["C", "2i", 0.2652, 0.9008, 0.4768], ["C", "2i", 0.2574, 0.6306, 0.5049], ["C", "2i", 0.2822, 0.1265, 0.8454], ["C", "2i", 0.2861, 0.5314, 0.5847], ["C", "2i", 0.2992, 0.8024, 0.5703], ["C", "2i", 0.367, 0.6092, 0.7344], ["C", "2i", 0.3722, 0.8771, 0.7238], ["C", "2i", 0.4106, 0.7794, 0.8026], ["H", "2i", 0.0392, 0.5779, 0.8954], ["H", "2i", 0.0399, 0.2588, 0.1301], ["H", "2i", 0.075, 0.735, 0.1815], ["H", "2i", 0.103, 0.3076, 0.4416], ["H", "2i", 0.1147, 0.8965, 0.4626], ["H", "2i", 0.2123, 0.8487, 0.0842], ["H", "2i", 0.1998, 0.573, 0.3865], ["H", "2i", 0.2193, 0.2912, 0.5981], ["H", "2i", 0.3183, 0.852, 0.3625], ["H", "2i", 0.3344, 1.0297, 0.5303], ["H", "2i", 0.3437, 0.2984, 0.4361], ["H", "2i", 0.3958, 0.5353, 0.798], ["H", "2i", 0.4697, 0.3489, 0.9159], ["H", "2i", 0.4709, 0.8397, 0.9198], ["O", "2i", 0.3021, 0.5418, 0.0963], ["N", "2i", 0.3309, 0.2963, 0.9224], ["N", "2i", 0.4159, 0.049, 0.8022], ["S", "2i", 0.0431, 0.0296, 0.8115]], "relaxed_in": "r²SCAN+rVV10", "before_relaxation": {"source": "a measured one from the Crystallography Open Database", "space_group": "P-1", "cell": {"a": 7.232, "b": 9.2, "c": 10.051, "alpha": 114.18, "beta": 94.65, "gamma": 97.91}, "sites": [["C", "2i", 0.0592, 0.3223, 0.0554], ["C", "2i", 0.063, 0.8076, 0.0822], ["C", "2i", 0.2393, 0.3938, 0.0241], ["C", "2i", 0.2441, 0.3525, 0.5075], ["C", "2i", 0.2535, 0.8858, 0.4777], ["C", "2i", 0.2569, 0.6258, 0.5048], ["C", "2i", 0.2833, 0.1224, 0.8455], ["C", "2i", 0.2884, 0.5354, 0.582], ["C", "2i", 0.2938, 0.7946, 0.5679], ["C", "2i", 0.3622, 0.6187, 0.7294], ["C", "2i", 0.3663, 0.8743, 0.7171], ["C", "2i", 0.4027, 0.7862, 0.796], ["H", "2i", 0.0107, 0.5922, 0.8976], ["H", "2i", 0.0883, 0.276, 0.1239], ["H", "2i", 0.0926, 0.7616, 0.1509], ["H", "2i", 0.1145, 0.3164, 0.4614], ["H", "2i", 0.1201, 0.8829, 0.4621], ["H", "2i", 0.1809, 0.8455, 0.0567], ["H", "2i", 0.2082, 0.571, 0.4049], ["H", "2i", 0.265, 0.3108, 0.5797], ["H", "2i", 0.2962, 0.8363, 0.3842], ["H", "2i", 0.3184, 0.9964, 0.5293], ["H", "2i", 0.3247, 0.3137, 0.4342], ["H", "2i", 0.385, 0.5615, 0.7848], ["H", "2i", 0.4236, 0.3376, 0.8961], ["H", "2i", 0.4552, 0.8403, 0.8952], ["O", "2i", 0.3076, 0.5384, 0.0892], ["N", "2i", 0.328, 0.2918, 0.9195], ["N", "2i", 0.4131, 0.0481, 0.7917], ["S", "2i", 0.0518, 0.0236, 0.8301]]}}, "measured": ["Measured at an unlisted temperature: a = 7.232 Å, b = 9.200 Å, c = 10.051 Å, α = 114.18°, β = 94.65° and γ = 97.91° (Zhao and Meng, Acta Crystallographica E, 2011; COD 2228911). The relaxed volume is 7.6% smaller. In the measured cell, the relaxed fractional coordinates put every atom but H within 0.25 Å of its measured place, and every H within 0.48 Å. A measured place of H is often rough, above all where it was found with X-rays, which hardly see H and put it too near the atom that it is bonded to."], "notes_on_the_results": {"notes": ["DFT reaches this structure both by itself and after a learned potential has taken the relaxation's first steps. No distortion of lower symmetry was looked for, except any that an order of spins or orbitals brings, so the crystal may be unstable against one.", "Its volume ends 8% smaller and its cell's c ends 7% shorter than in the measured structure from which it began. The calculation leaves out thermal and zero-point expansion.", "The strongest bonds, judged by their lengths, form separate C₁₂H₁₄ON₂S groups, and the shortest contact between those is H–O at 1.77 Å. Between atoms other than H it is O–N at 2.80 Å.", "No moments survive from a start with parallel spins.", "The band gap is indirect, from a point near k = (0.35, 0.09, −0.14) to a point near k = (0.42, −0.39, 0). The least direct gap lies at the zone-boundary point k = (0.5, 0, 0). Here k is in the reciprocal axes of the conventional cell."]}, "run_times": {"relaxation_and_ground_state": ["The learned potential PET-MAD, first guess at the structure, which DFT may not use (60 atoms): 52 s on 4 vCPUs (AMD EPYC).", "r²SCAN+rVV10 single point, 2 runs (60 atoms, spin-polarised): 12 s (18 k-points) and 15 s (24 k-points) on 16 vCPUs (AMD EPYC).", "r²SCAN+rVV10 relaxation, 5 runs (60 atoms): from 7 s (12 k-points, 2 steps) to 34 s (18 k-points, 15 steps) on 16 vCPUs (AMD EPYC), summing to 1.8 min.", "r²SCAN+rVV10 single point with band energies, 3 runs (60 atoms, 24 k-points): from 12 s (bands at 15 k-points) to 21 s (bands at 61 k-points) on 16 vCPUs (AMD EPYC), summing to 53 s.", "Together these used 53 vCPU-minutes."]}}